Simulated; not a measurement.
{"formula": "LuMnGe2", "space_group": "Cmmm", "property": "Bader charges", "method": {"name": "r²SCAN, with Bader's analysis of the density", "program": "our DFT code", "known_error": "In our tests on over 100 crystals, our DFT code's and VASP's mean charges of an element differed by 0.01 e in the median, and by about 0.3 e at most, in perchlorates, where our DFT code's match a calculation with all the electrons."}, "notes": ["Sites are numbered by element in the order of the structure's list, and are given only where an element's atoms differ by 0.05 e or more.", "A Bader charge is not an oxidation state: in a salt it's usually smaller, and in an alloy it also counts how the atoms share the space.", "Our own script averages the atoms' charges, and gives any maximum of the density on a bond between two like atoms of a non-metal or metalloid to those atoms.", "Electrons between the atoms, as in an electride, count as an atom's unless the density has a maximum there.", "The remaining notes are on the crystal's structure and ground state.", "r²SCAN can give a metal moments that are too large, or that the real one lacks, and can choose the wrong order."], "caution": "The crystal's structure or ground state is in some doubt; see the notes after the results.", "structure": {"cell": {"a": 5.64, "b": 18.778, "c": 8.094}, "sites": [["Lu", "4i", 0, 0.1385, 0], ["Lu", "8n", 0, 0.4044, 0.2496], ["Mn", "4k", 0, 0, 0.2564], ["Mn", "8m", 0.25, 0.25, 0.2479], ["Ge", "4g", 0.2663, 0, 0], ["Ge", "4h", 0.2822, 0, 0.5], ["Ge", "4i", 0, 0.2982, 0], ["Ge", "4j", 0, 0.2893, 0.5], ["Ge", "8n", 0, 0.1397, 0.347]], "relaxed_in": "r²SCAN", "starting_structure": "a calculated one from the Materials Project"}, "values": {"mean_charges_e": {"Lu": 1.57, "Mn": 0.44, "Ge": -1.01}, "charges_of_unlike_sites_e": {"Mn1": 0.5, "Mn2": 0.41, "Ge1": -1.36, "Ge2": -0.89, "Ge3": -1.46, "Ge4": -0.65, "Ge5": -0.84}, "mean_basin_volumes_Å3": {"Lu": 14.8, "Mn": 12.9, "Ge": 21.9}}, "ground_state": {"method": "r²SCAN", "program": "our DFT code", "energy_above_hull_meV_per_atom": 0, "magnetic_order": "antiferromagnetic"}, "notes_on_the_results": {"notes": ["The remaining notes are on the crystal's structure and ground state.", "Against the structure on which the magnetic orders were first compared, the lowest one's relaxation strains the crystal by up to 1.5% and shifts atoms by up to 0.10 Å."]}, "run_times": {"this_property": ["Our DFT code, r²SCAN single point with Bader charges (48 atoms, 108 k-points, spin-polarised): 3.9 min on 16 vCPUs (AMD EPYC)."]}}